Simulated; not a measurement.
{"series": "A free film of a compound in the phase tetragonal (P4₂/nmc) with (112) faces, 8 layers of cations thick, at its crystal's own lattice, with 3 × (O added as a peroxide) on each face of the cell", "what_changes": "the compound", "about": "These values are gathered from the members' own records, and the series may have further members that aren't given here. A pair of members is compared in the methods that have both. The methods disagree on it if two put it in opposite orders, each by more than any stated margin, and it's otherwise too close to tell if one is within that margin. Signs are counted likewise. A percentage is null where the mean size is within the margin. Agreement between methods doesn't show that they're right.", "quantities": [{"quantity": "the mean surface energy of its two faces, against free O2 at 0 K, in J/m²", "methods_and_checks": ["Single points, in VASP unless another code is named, on r²SCAN+rVV10 structures that the learned potential PET-MAD searched, at 0 K with static nuclei. One-shot HSE06 is HSE06's energy and levels on r²SCAN+rVV10's orbitals, without self-consistency. It hasn't been checked against measurements. A search with twice the effort, from another seed, found a lower form, by over 0.02 J/m², in 3 of 34 films with an ending or moved ions that keep their phase. The largest gain was 0.09 J/m², or 8% of their mean surface energy. The records give the forms so found, but a film with no such start may have missed as much."], "members": [{"member": "HfO2", "note": "A film that we count as having left this phase is 0.08 J/m² lower in r²SCAN+rVV10. The bare film that its change counts from is only metastable, 0.30 J/m² over one that has left the phase, in r²SCAN+rVV10.", "r²SCAN+rVV10": 2.361, "r²SCAN": 2.233, "PBEsol": 1.962, "LDA": 1.85, "one-shot HSE06": 2.277}, {"member": "ZrO2", "note": "The bare film that its change counts from is only metastable, 0.11 J/m² over one that has left the phase, in r²SCAN+rVV10.", "r²SCAN+rVV10": 2.23, "r²SCAN": 2.119, "PBEsol": 1.829, "LDA": 1.714, "one-shot HSE06": 2.169}, {"member": "Hf0.5Zr0.5O2", "r²SCAN+rVV10": 2.252, "r²SCAN": 2.127, "PBEsol": 1.854, "LDA": 1.753, "one-shot HSE06": 2.178}], "agreement": {"margin": 0.02, "all methods": {"on_each_member's_sign": {"agree": 3, "disagree": 0}, "on_each_pair's_order": {"agree": 2, "disagree": 0, "too_close_to_tell": 1}}, "r²SCAN against r²SCAN+rVV10": {"on_each_member's_sign": {"agree": 3, "disagree": 0}, "on_each_pair's_order": {"agree": 2, "disagree": 0, "too_close_to_tell": 1}, "mean_difference": -0.121, "mean_absolute_difference_as_percent_of_the_mean_size": 5.3, "mean_absolute_difference_in_changes_between_members_as_percent_of_their_mean_size": 13.0}, "PBEsol against r²SCAN+rVV10": {"on_each_member's_sign": {"agree": 3, "disagree": 0}, "on_each_pair's_order": {"agree": 3, "disagree": 0}, "mean_difference": -0.399, "mean_absolute_difference_as_percent_of_the_mean_size": 17.5, "mean_absolute_difference_in_changes_between_members_as_percent_of_their_mean_size": 2.3}, "LDA against r²SCAN+rVV10": {"on_each_member's_sign": {"agree": 3, "disagree": 0}, "on_each_pair's_order": {"agree": 3, "disagree": 0}, "mean_difference": -0.509, "mean_absolute_difference_as_percent_of_the_mean_size": 22.3, "mean_absolute_difference_in_changes_between_members_as_percent_of_their_mean_size": 13.0}, "one-shot HSE06 against r²SCAN+rVV10": {"on_each_member's_sign": {"agree": 3, "disagree": 0}, "on_each_pair's_order": {"agree": 2, "disagree": 0, "too_close_to_tell": 1}, "mean_difference": -0.073, "mean_absolute_difference_as_percent_of_the_mean_size": 3.2, "mean_absolute_difference_in_changes_between_members_as_percent_of_their_mean_size": 17.6}}}, {"quantity": "the film's energy over the compound's usual crystal, against free O2 at 0 K, in meV per cation", "methods_and_checks": ["Single points, in VASP unless another code is named, on r²SCAN+rVV10 structures that the learned potential PET-MAD searched, at 0 K with static nuclei. One-shot HSE06 is HSE06's energy and levels on r²SCAN+rVV10's orbitals, without self-consistency. It hasn't been checked against measurements. A search with twice the effort, from another seed, found a lower form, by over 0.02 J/m², in 3 of 34 films with an ending or moved ions that keep their phase. The largest gain was 0.09 J/m², or 8% of their mean surface energy. The records give the forms so found, but a film with no such start may have missed as much."], "members": [{"member": "HfO2", "note": "A film that we count as having left this phase is 0.08 J/m² lower in r²SCAN+rVV10. The bare film that its change counts from is only metastable, 0.30 J/m² over one that has left the phase, in r²SCAN+rVV10.", "r²SCAN+rVV10": 797.5, "r²SCAN": 781.1, "PBEsol": 691.5, "LDA": 639.5, "one-shot HSE06": 801.5}, {"member": "ZrO2", "note": "The bare film that its change counts from is only metastable, 0.11 J/m² over one that has left the phase, in r²SCAN+rVV10.", "r²SCAN+rVV10": 704.3, "r²SCAN": 691.1, "PBEsol": 606.4, "LDA": 549.3, "one-shot HSE06": 722.5}, {"member": "Hf0.5Zr0.5O2", "r²SCAN+rVV10": 739.2, "r²SCAN": 722.7, "PBEsol": 637.1, "LDA": 586.1, "one-shot HSE06": 748.9}], "agreement": {"margin": 3.0, "all methods": {"on_each_member's_sign": {"agree": 3, "disagree": 0}, "on_each_pair's_order": {"agree": 3, "disagree": 0}}, "r²SCAN against r²SCAN+rVV10": {"on_each_member's_sign": {"agree": 3, "disagree": 0}, "on_each_pair's_order": {"agree": 3, "disagree": 0}, "mean_difference": -15.4, "mean_absolute_difference_as_percent_of_the_mean_size": 2.1, "mean_absolute_difference_in_changes_between_members_as_percent_of_their_mean_size": 3.5}, "PBEsol against r²SCAN+rVV10": {"on_each_member's_sign": {"agree": 3, "disagree": 0}, "on_each_pair's_order": {"agree": 3, "disagree": 0}, "mean_difference": -102.0, "mean_absolute_difference_as_percent_of_the_mean_size": 13.7, "mean_absolute_difference_in_changes_between_members_as_percent_of_their_mean_size": 8.7}, "LDA against r²SCAN+rVV10": {"on_each_member's_sign": {"agree": 3, "disagree": 0}, "on_each_pair's_order": {"agree": 3, "disagree": 0}, "mean_difference": -155.0, "mean_absolute_difference_as_percent_of_the_mean_size": 20.8, "mean_absolute_difference_in_changes_between_members_as_percent_of_their_mean_size": 5.3}, "one-shot HSE06 against r²SCAN+rVV10": {"on_each_member's_sign": {"agree": 3, "disagree": 0}, "on_each_pair's_order": {"agree": 3, "disagree": 0}, "mean_difference": 10.6, "mean_absolute_difference_as_percent_of_the_mean_size": 1.4, "mean_absolute_difference_in_changes_between_members_as_percent_of_their_mean_size": 15.2}}}, {"quantity": "the film's gap, in eV", "methods_and_checks": ["Single points, in VASP unless another code is named, on r²SCAN+rVV10 structures that the learned potential PET-MAD searched, at 0 K with static nuclei. One-shot HSE06 is HSE06's energy and levels on r²SCAN+rVV10's orbitals, without self-consistency. The crystals' ionisation energies in HSE06, one-shot or self-consistent, against 9 from photoemission on oxides and GaN: 7% off on average (our mark is 10%), and 3 are too large in size; the changes between them are 71% off (mark 50%), and 24 of 27 go the right way. This missed our marks. A search with twice the effort, from another seed, found a lower form, by over 0.02 J/m², in 3 of 34 films with an ending or moved ions that keep their phase. The largest gain was 0.09 J/m², or 8% of their mean surface energy. The records give the forms so found, but a film with no such start may have missed as much. One-shot gaps are wider than self-consistent ones by 10% in TiO2, 32% in CeO2, and within 5% of them in our other compounds that had both."], "members": [{"member": "HfO2", "note": "A film that we count as having left this phase is 0.08 J/m² lower in r²SCAN+rVV10. The bare film that its change counts from is only metastable, 0.30 J/m² over one that has left the phase, in r²SCAN+rVV10.", "r²SCAN+rVV10": 3.14, "one-shot HSE06": 4.69}, {"member": "ZrO2", "note": "The bare film that its change counts from is only metastable, 0.11 J/m² over one that has left the phase, in r²SCAN+rVV10.", "r²SCAN+rVV10": 3.0, "one-shot HSE06": 4.46}, {"member": "Hf0.5Zr0.5O2", "r²SCAN+rVV10": 3.11, "one-shot HSE06": 4.61}], "agreement": {"margin": 0.05, "one-shot HSE06 against r²SCAN+rVV10": {"on_each_member's_sign": {"agree": 3, "disagree": 0}, "on_each_pair's_order": {"agree": 2, "disagree": 0, "too_close_to_tell": 1}, "mean_difference": 1.5, "mean_absolute_difference_as_percent_of_the_mean_size": 48.8, "mean_absolute_difference_in_changes_between_members_as_percent_of_their_mean_size": 64.3}}}, {"quantity": "the crystal's ionisation energy through the film's faces, as their mean, in eV", "methods_and_checks": ["Single points, in VASP unless another code is named, on r²SCAN+rVV10 structures that the learned potential PET-MAD searched, at 0 K with static nuclei. One-shot HSE06 is HSE06's energy and levels on r²SCAN+rVV10's orbitals, without self-consistency. The crystals' ionisation energies in HSE06, one-shot or self-consistent, against 9 from photoemission on oxides and GaN: 7% off on average (our mark is 10%), and 3 are too large in size; the changes between them are 71% off (mark 50%), and 24 of 27 go the right way. This missed our marks. A search with twice the effort, from another seed, found a lower form, by over 0.02 J/m², in 3 of 34 films with an ending or moved ions that keep their phase. The largest gain was 0.09 J/m², or 8% of their mean surface energy. The records give the forms so found, but a film with no such start may have missed as much. One-shot gaps are wider than self-consistent ones by 10% in TiO2, 32% in CeO2, and within 5% of them in our other compounds that had both."], "members": [{"member": "HfO2", "note": "A film that we count as having left this phase is 0.08 J/m² lower in r²SCAN+rVV10. The bare film that its change counts from is only metastable, 0.30 J/m² over one that has left the phase, in r²SCAN+rVV10.", "r²SCAN+rVV10": 8.87, "one-shot HSE06": 9.58}, {"member": "ZrO2", "note": "The bare film that its change counts from is only metastable, 0.11 J/m² over one that has left the phase, in r²SCAN+rVV10.", "r²SCAN+rVV10": 8.71, "one-shot HSE06": 9.44}, {"member": "Hf0.5Zr0.5O2", "r²SCAN+rVV10": 8.86, "one-shot HSE06": 9.56}], "agreement": {"margin": 0.05, "one-shot HSE06 against r²SCAN+rVV10": {"on_each_member's_sign": {"agree": 3, "disagree": 0}, "on_each_pair's_order": {"agree": 2, "disagree": 0, "too_close_to_tell": 1}, "mean_difference": 0.713, "mean_absolute_difference_as_percent_of_the_mean_size": 8.1, "mean_absolute_difference_in_changes_between_members_as_percent_of_their_mean_size": 18.7}}}, {"quantity": "the energy of the change from the bare film, against free O2 at 0 K, in eV for each (O added as a peroxide)", "methods_and_checks": ["Single points, in VASP unless another code is named, on r²SCAN+rVV10 structures that the learned potential PET-MAD searched, at 0 K with static nuclei. One-shot HSE06 is HSE06's energy and levels on r²SCAN+rVV10's orbitals, without self-consistency. It hasn't been checked against measurements. A search with twice the effort, from another seed, found a lower form, by over 0.02 J/m², in 3 of 34 films with an ending or moved ions that keep their phase. The largest gain was 0.09 J/m², or 8% of their mean surface energy. The records give the forms so found, but a film with no such start may have missed as much."], "members": [{"member": "HfO2", "note": "A film that we count as having left this phase is 0.08 J/m² lower in r²SCAN+rVV10. The bare film that its change counts from is only metastable, 0.30 J/m² over one that has left the phase, in r²SCAN+rVV10.", "r²SCAN+rVV10": 0.207, "r²SCAN": 0.302, "PBEsol": 0.196, "LDA": -0.047, "one-shot HSE06": 0.442}, {"member": "ZrO2", "note": "The bare film that its change counts from is only metastable, 0.11 J/m² over one that has left the phase, in r²SCAN+rVV10.", "r²SCAN+rVV10": 0.247, "r²SCAN": 0.356, "PBEsol": 0.203, "LDA": -0.094, "one-shot HSE06": 0.489}], "agreement": {"margin": 0.03, "all methods": {"on_each_member's_sign": {"agree": 0, "disagree": 2}, "on_each_pair's_order": {"agree": 0, "disagree": 1}}, "r²SCAN against r²SCAN+rVV10": {"on_each_member's_sign": {"agree": 2, "disagree": 0}, "on_each_pair's_order": {"agree": 1, "disagree": 0}, "mean_difference": 0.102, "mean_absolute_difference_as_percent_of_the_mean_size": 44.9, "mean_absolute_difference_in_changes_between_members_as_percent_of_their_mean_size": 35.0}, "PBEsol against r²SCAN+rVV10": {"on_each_member's_sign": {"agree": 2, "disagree": 0}, "on_each_pair's_order": {"agree": 0, "disagree": 0, "too_close_to_tell": 1}, "mean_difference": -0.0275, "mean_absolute_difference_as_percent_of_the_mean_size": 12.1, "mean_absolute_difference_in_changes_between_members_as_percent_of_their_mean_size": 82.5}, "LDA against r²SCAN+rVV10": {"on_each_member's_sign": {"agree": 0, "disagree": 2}, "on_each_pair's_order": {"agree": 0, "disagree": 1}, "mean_difference": -0.297, "mean_absolute_difference_as_percent_of_the_mean_size": 131.1, "mean_absolute_difference_in_changes_between_members_as_percent_of_their_mean_size": 217.5}, "one-shot HSE06 against r²SCAN+rVV10": {"on_each_member's_sign": {"agree": 2, "disagree": 0}, "on_each_pair's_order": {"agree": 1, "disagree": 0}, "mean_difference": 0.238, "mean_absolute_difference_as_percent_of_the_mean_size": 105.1, "mean_absolute_difference_in_changes_between_members_as_percent_of_their_mean_size": 17.5}}}, {"quantity": "the mean surface stress, in N/m", "methods_and_checks": ["Single points, in VASP unless another code is named, on r²SCAN+rVV10 structures that the learned potential PET-MAD searched, at 0 K with static nuclei. One-shot HSE06 is HSE06's energy and levels on r²SCAN+rVV10's orbitals, without self-consistency. It hasn't been checked against measurements. A search with twice the effort, from another seed, found a lower form, by over 0.02 J/m², in 3 of 34 films with an ending or moved ions that keep their phase. The largest gain was 0.09 J/m², or 8% of their mean surface energy. The records give the forms so found, but a film with no such start may have missed as much."], "members": [{"member": "HfO2", "note": "A film that we count as having left this phase is 0.08 J/m² lower in r²SCAN+rVV10. The bare film that its change counts from is only metastable, 0.30 J/m² over one that has left the phase, in r²SCAN+rVV10.", "r²SCAN+rVV10": 0.87}, {"member": "ZrO2", "note": "The bare film that its change counts from is only metastable, 0.11 J/m² over one that has left the phase, in r²SCAN+rVV10.", "r²SCAN+rVV10": 0.5}, {"member": "Hf0.5Zr0.5O2", "r²SCAN+rVV10": 0.98}]}]}